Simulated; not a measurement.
{"series": "Zn0.67Mg0.33O with 8 X on cation sites, in a cell of 48 formula units, stress-free", "what_changes": "the element X", "about": "These values are gathered from the members' own records, and the series may have further members that aren't given here. A pair of members is compared in the methods that have both. The methods disagree on it if two put it in opposite orders, each by more than any stated margin, and it's otherwise too close to tell if one is within that margin. Signs are counted likewise. A percentage is null where the mean size is within the margin. Agreement between methods doesn't show that they're right.", "quantities": [{"quantity": "the rock salt phase's energy over the wurtzite phase's, in meV per formula unit", "methods_and_checks": ["DFT, from structures that the learned potential PET-MAD proposed. Each semilocal functional has its own relaxations, and any other method is a single point on those of r²SCAN+rVV10. Rock salt's cations are always quasi-random. The nearest checks against measurements follow, for r²SCAN+rVV10. The dopant's share past which rock salt is lower than wurtzite, against where it first appears in films: 33% off on 4 values (mark 25%). This missed our marks. It's 49% against 35 to 40% in AlScN, 37% against 58% in ZnMgO, and 19% against 30% in AlCrN."], "members": [{"member": "Be", "r²SCAN+rVV10": 113.9, "r²SCAN": 144.8, "PBEsol": 149.2, "LDA": 139.7, "HSE06": 175.0}, {"member": "Ca", "r²SCAN+rVV10": -42.5, "r²SCAN": 4.6, "PBEsol": 6.5, "LDA": -23.4, "HSE06": 54.7}, {"member": "Sr", "r²SCAN+rVV10": 35.1, "r²SCAN": 73.3, "PBEsol": 67.4, "LDA": 48.3, "HSE06": 117.1}], "agreement": {"margin": 2.0, "all methods": {"on_each_member's_sign": {"agree": 2, "disagree": 1}, "on_each_pair's_order": {"agree": 3, "disagree": 0}}, "r²SCAN against r²SCAN+rVV10": {"on_each_member's_sign": {"agree": 2, "disagree": 1}, "on_each_pair's_order": {"agree": 3, "disagree": 0}, "mean_difference": 38.7, "mean_absolute_difference_as_percent_of_the_mean_size": 60.7, "mean_absolute_difference_in_changes_between_members_as_percent_of_their_mean_size": 10.4}, "PBEsol against r²SCAN+rVV10": {"on_each_member's_sign": {"agree": 2, "disagree": 1}, "on_each_pair's_order": {"agree": 3, "disagree": 0}, "mean_difference": 38.9, "mean_absolute_difference_as_percent_of_the_mean_size": 60.9, "mean_absolute_difference_in_changes_between_members_as_percent_of_their_mean_size": 10.7}, "LDA against r²SCAN+rVV10": {"on_each_member's_sign": {"agree": 3, "disagree": 0}, "on_each_pair's_order": {"agree": 3, "disagree": 0}, "mean_difference": 19.4, "mean_absolute_difference_as_percent_of_the_mean_size": 30.3, "mean_absolute_difference_in_changes_between_members_as_percent_of_their_mean_size": 8.1}, "HSE06 against r²SCAN+rVV10": {"on_each_member's_sign": {"agree": 2, "disagree": 1}, "on_each_pair's_order": {"agree": 3, "disagree": 0}, "mean_difference": 80.1, "mean_absolute_difference_as_percent_of_the_mean_size": 125.5, "mean_absolute_difference_in_changes_between_members_as_percent_of_their_mean_size": 23.1}}}, {"quantity": "the wurtzite phase's gap, in eV", "methods_and_checks": ["DFT, from structures that the learned potential PET-MAD proposed. Each semilocal functional has its own relaxations, and any other method is a single point on those of r²SCAN+rVV10. The gap counts a defect's level. The nearest checks against measurements follow. The HSE06 gap, against AlScN, AlBN, AlYN and ZnMgO films: 12% off on 13 values (mark 10%); the changes are 39% off; 7 of 8 go the right way. This missed our marks."], "members": [{"member": "Be", "r²SCAN+rVV10": 2.57, "r²SCAN": 2.6, "PBEsol": 1.99, "LDA": 2.12, "HSE06": 3.85}, {"member": "Ca", "r²SCAN+rVV10": 2.44, "r²SCAN": 2.47, "PBEsol": 1.9, "LDA": 2.02, "HSE06": 3.67}, {"member": "Sr", "r²SCAN+rVV10": 2.27, "r²SCAN": 2.32, "PBEsol": 1.76, "LDA": 1.85, "HSE06": 3.47}], "agreement": {"margin": 0.03, "all methods": {"on_each_member's_sign": {"agree": 3, "disagree": 0}, "on_each_pair's_order": {"agree": 3, "disagree": 0}}, "r²SCAN against r²SCAN+rVV10": {"on_each_member's_sign": {"agree": 3, "disagree": 0}, "on_each_pair's_order": {"agree": 3, "disagree": 0}, "mean_difference": 0.0367, "mean_absolute_difference_as_percent_of_the_mean_size": 1.5, "mean_absolute_difference_in_changes_between_members_as_percent_of_their_mean_size": 6.7}, "PBEsol against r²SCAN+rVV10": {"on_each_member's_sign": {"agree": 3, "disagree": 0}, "on_each_pair's_order": {"agree": 3, "disagree": 0}, "mean_difference": -0.543, "mean_absolute_difference_as_percent_of_the_mean_size": 22.4, "mean_absolute_difference_in_changes_between_members_as_percent_of_their_mean_size": 23.3}, "LDA against r²SCAN+rVV10": {"on_each_member's_sign": {"agree": 3, "disagree": 0}, "on_each_pair's_order": {"agree": 3, "disagree": 0}, "mean_difference": -0.43, "mean_absolute_difference_as_percent_of_the_mean_size": 17.7, "mean_absolute_difference_in_changes_between_members_as_percent_of_their_mean_size": 10.0}, "HSE06 against r²SCAN+rVV10": {"on_each_member's_sign": {"agree": 3, "disagree": 0}, "on_each_pair's_order": {"agree": 3, "disagree": 0}, "mean_difference": 1.24, "mean_absolute_difference_as_percent_of_the_mean_size": 51.0, "mean_absolute_difference_in_changes_between_members_as_percent_of_their_mean_size": 26.7}}}, {"quantity": "the barrier to uniform reversal by the layered hexagonal structure, in meV per formula unit", "methods_and_checks": ["DFT, from structures that the learned potential PET-MAD proposed. Each semilocal functional has its own relaxations, and any other method is a single point on those of r²SCAN+rVV10. A barrier is its top over the starting state, so it leaves out the larger climb from any lower structure on the way. Barriers have no measured values. The nearest checks against measurements follow, for r²SCAN+rVV10. The steepest slope of a uniform reversal's energy against its polarisation, in stress-free cells, against alloy films' coercive fields: 4.0 times as large on 9 values (mark 50%). This missed our marks. In clamped AlScN it's 6 times. Films switch by nuclei and moving walls. That slope's relative changes, against those of coercive fields: the changes are 39% off; 12 of 14 go the right way. This met our marks."], "members": [{"member": "Be", "r²SCAN+rVV10": 98.6, "r²SCAN": 104.3, "PBEsol": 104.4, "LDA": 105.6, "HSE06": 111.7}, {"member": "Ca", "note": "Its own record lists a doubt. The free path reaches the same state as the route by the layered hexagonal structure over a lower top whose rows are also in step, so that band's barrier may be only an upper bound. The rest of the free path needn't be uniform, though.", "r²SCAN": 31.6, "PBEsol": 29.5, "LDA": 23.9, "HSE06": 40.0}, {"member": "Sr", "r²SCAN+rVV10": 64.5, "r²SCAN": 72.3, "PBEsol": 65.6, "LDA": 62.6, "HSE06": 79.6}]}, {"quantity": "the barrier on the lowest free path found, in meV per formula unit", "methods_and_checks": ["DFT, from structures that the learned potential PET-MAD proposed. Each semilocal functional has its own relaxations, and any other method is a single point on those of r²SCAN+rVV10. A barrier is its top over the starting state, so it leaves out the larger climb from any lower structure on the way. On a free path the rows of atoms needn't reverse in step, so its barrier depends on the cell's size. The main method is r²SCAN+rVV10. The other methods have only the saddle that is highest in the main one. Barriers have no measured values. The nearest checks against measurements follow, for r²SCAN+rVV10. The steepest slope of a uniform reversal's energy against its polarisation, in stress-free cells, against alloy films' coercive fields: 4.0 times as large on 9 values (mark 50%). This missed our marks. In clamped AlScN it's 6 times. Films switch by nuclei and moving walls. That slope's relative changes, against those of coercive fields: the changes are 39% off; 12 of 14 go the right way. This met our marks."], "members": [{"member": "Be", "r²SCAN+rVV10": 45.7, "r²SCAN": 42.1, "PBEsol": 41.8, "LDA": 47.3, "HSE06": 37.3}, {"member": "Ca", "note": "Its rows are in step at its top.", "r²SCAN+rVV10": 19.1, "r²SCAN": 26.9, "PBEsol": 25.3, "LDA": 19.0, "HSE06": 36.0}, {"member": "Sr", "r²SCAN+rVV10": 32.6, "r²SCAN": 28.8, "PBEsol": 28.9, "LDA": 33.0, "HSE06": 25.1}], "agreement": {"margin": 2.0, "all methods": {"on_each_member's_sign": {"agree": 3, "disagree": 0}, "on_each_pair's_order": {"agree": 1, "disagree": 1, "too_close_to_tell": 1}}, "r²SCAN against r²SCAN+rVV10": {"on_each_member's_sign": {"agree": 3, "disagree": 0}, "on_each_pair's_order": {"agree": 2, "disagree": 0, "too_close_to_tell": 1}, "mean_difference": 0.133, "mean_absolute_difference_as_percent_of_the_mean_size": 15.6, "mean_absolute_difference_in_changes_between_members_as_percent_of_their_mean_size": 43.6}, "PBEsol against r²SCAN+rVV10": {"on_each_member's_sign": {"agree": 3, "disagree": 0}, "on_each_pair's_order": {"agree": 3, "disagree": 0}, "mean_difference": -0.467, "mean_absolute_difference_as_percent_of_the_mean_size": 14.2, "mean_absolute_difference_in_changes_between_members_as_percent_of_their_mean_size": 38.0}, "LDA against r²SCAN+rVV10": {"on_each_member's_sign": {"agree": 3, "disagree": 0}, "on_each_pair's_order": {"agree": 3, "disagree": 0}, "mean_difference": 0.633, "mean_absolute_difference_as_percent_of_the_mean_size": 2.2, "mean_absolute_difference_in_changes_between_members_as_percent_of_their_mean_size": 6.4}, "HSE06 against r²SCAN+rVV10": {"on_each_member's_sign": {"agree": 3, "disagree": 0}, "on_each_pair's_order": {"agree": 1, "disagree": 1, "too_close_to_tell": 1}, "mean_difference": 0.333, "mean_absolute_difference_as_percent_of_the_mean_size": 33.7, "mean_absolute_difference_in_changes_between_members_as_percent_of_their_mean_size": 95.1}}}, {"quantity": "the polarisation that reverses by the layered hexagonal structure, in μC/cm²", "methods_and_checks": ["DFT, from structures that the learned potential PET-MAD proposed. Each semilocal functional has its own relaxations, and any other method is a single point on those of r²SCAN+rVV10. The nearest checks against measurements follow, for r²SCAN+rVV10. The polarisation, against the remanent one of AlScN, AlBN, AlYN, AlGdN, GaScN and ZnMgO films: 7% off on 15 values (mark 10%); the changes are 37% off; 6 of 6 go the right way. This met our marks."], "members": [{"member": "Be", "r²SCAN+rVV10": 86.4, "r²SCAN": 86.2, "PBEsol": 86.5, "LDA": 88.8}, {"member": "Ca", "r²SCAN+rVV10": 70.5, "r²SCAN": 71.1, "PBEsol": 71.8, "LDA": 72.6}, {"member": "Sr", "r²SCAN+rVV10": 71.5, "r²SCAN": 71.2, "PBEsol": 71.5, "LDA": 73.3}], "agreement": {"margin": 0.3, "all methods": {"on_each_member's_sign": {"agree": 3, "disagree": 0}, "on_each_pair's_order": {"agree": 2, "disagree": 0, "too_close_to_tell": 1}}, "r²SCAN against r²SCAN+rVV10": {"on_each_member's_sign": {"agree": 3, "disagree": 0}, "on_each_pair's_order": {"agree": 2, "disagree": 0, "too_close_to_tell": 1}, "mean_difference": 0.0333, "mean_absolute_difference_as_percent_of_the_mean_size": 0.5, "mean_absolute_difference_in_changes_between_members_as_percent_of_their_mean_size": 5.7}, "PBEsol against r²SCAN+rVV10": {"on_each_member's_sign": {"agree": 3, "disagree": 0}, "on_each_pair's_order": {"agree": 2, "disagree": 0, "too_close_to_tell": 1}, "mean_difference": 0.467, "mean_absolute_difference_as_percent_of_the_mean_size": 0.6, "mean_absolute_difference_in_changes_between_members_as_percent_of_their_mean_size": 8.2}, "LDA against r²SCAN+rVV10": {"on_each_member's_sign": {"agree": 3, "disagree": 0}, "on_each_pair's_order": {"agree": 3, "disagree": 0}, "mean_difference": 2.1, "mean_absolute_difference_as_percent_of_the_mean_size": 2.8, "mean_absolute_difference_in_changes_between_members_as_percent_of_their_mean_size": 3.8}}}]}